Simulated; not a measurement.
{"formula": "Cs5PTe", "space_group": "P4/mmm", "property": "refractive index and optical absorption", "method": {"name": "r²SCAN+rVV10 by independent particles, moved to HSE06's gap, without excitons, local fields, phonons or spin–orbit coupling", "program": "dft", "known_error": "In our tests on 54 crystals with direct gaps over 1.2 eV, it missed the refractive index measured below the gap by 3% on average, while Abbe numbers were about a quarter too high, and absorption near the edge was often only half the measured."}, "notes": ["If p, d or f levels of Te form a band edge, spin–orbit coupling mixes them, which can brighten a weak or forbidden transition, though not one that parity forbids, and can shrink the spread between polarisations."], "caution": "Some of these results are doubtful; see the notes after them.", "values": {"refractive_index_at_long_wavelengths": 2.33, "electronic_permittivity": 5.41, "refractive_index_at_589_nm": 3.03, "refractive_index_at_589_nm_by_polarisation": {"across c": 3.13, "along c": 2.82}, "birefringence_at_long_wavelengths": 0.003, "birefringence_at_589_nm": 0.31, "abbe_number": null, "onset_of_direct_absorption_at_1_per_μm_eV": 1.45, "onset_above_band_gap_eV": 0.68, "onset_of_direct_absorption_at_10_per_μm_eV": 2.14, "direct_absorption_at_589_nm_per_μm": 6.0, "efficiency_of_an_ideal_solar_cell_0.5_μm_thick_by_direct_absorption_percent": 12.9}, "structure": {"cell": {"a": 5.879, "c": 9.36}, "sites": [["Cs", "1a", 0, 0, 0], ["Cs", "4i", 0, 0.5, 0.2929], ["P", "1b", 0, 0, 0.5], ["Te", "1c", 0.5, 0.5, 0]], "relaxed_in": "r²SCAN+rVV10", "starting_structure": "a guess, made by putting other elements into another crystal's structure, and relaxing or resizing it with learned potentials"}, "ground_state": {"method": "r²SCAN+rVV10", "program": "dft", "energy_above_hull_meV_per_atom": 0, "magnetic_order": "none"}, "notes_on_the_results": {"notes": ["Every transition is moved up by 0.47 eV, which makes the least direct gap 1.24 eV, as in HSE06. The band gap in HSE06 is 0.77 eV, and without phonons nothing is absorbed between the two.", "The transition across r²SCAN+rVV10's least direct gap, at Γ, is weak: its Kane energy 2|p|²/m is 0.33 eV, as a mean over polarisations (0.49 across c and 0.00 along c). That is summed over the 2 transitions within about 0.03 eV of the lowest. The first transition at that point whose mean Kane energy is 1 eV or more lies 1.55 eV higher.", "Some polarisation reaches 1 per μm at 1.30 eV, and at 2.12 eV all of them do, a spread of 0.81 eV. By axis, it is first reached at 1.30 eV across c and 2.12 eV along c.", "Up to 8 eV, the mean ε₂, smoothed by 0.1 eV, has peaks of 3.0 at 2.3 eV, 7.4 at 3.1 eV and 5.1 at 4.7 eV.", "Light of 589 nm lies above the direct gap, so the index there is the real part of a complex one, which we haven't tested and which can change fast with the wavelength. The mean index rises by 0.1973 from 656 to 486 nm, for an Abbe number of 10.3, which doesn't count, since the crystal absorbs at or near those wavelengths.", "Sunlight (AM1.5G) offers 56.7 mA/cm² above the band gap of 0.77 eV, of which a film 500 nm thick on a mirror, with no reflection at its front, absorbs 30.0 by direct transitions. With only the radiative loss of a perfect absorber with that gap, a film's efficiency would be 12.9%. With so indirect a gap a real film also absorbs with a phonon's help, as silicon does, and could be far more efficient.", "The onsets share the error of HSE06's gap. In our tests on 27 semiconductors to which it gave under 1 eV, HSE06 missed the measured gap by 0.2 eV on average.", "The remaining notes are on the crystal's structure and ground state.", "In r²SCAN+rVV10, a gap as narrow as this crystal's is often half the real one, or less."]}, "run_times": {"this_property": ["HSE06 single point with band energies (7 atoms, 75 k-points, bands at 5 k-points): 18 s on 16 vCPUs (Intel Xeon).", "r²SCAN+rVV10 single point with independent-particle optics (7 atoms, 100 k-points, 50-point k-mesh for the optics, 87 bands, k·p interpolation between the k-points): 49 s on 4 vCPUs (Intel Xeon).", "r²SCAN+rVV10 single point with independent-particle optics (7 atoms, 100 k-points, 1 k-point for the optics, 14 empty bands): 26 s on 4 vCPUs (Intel Xeon).", "Together these used 9.8 vCPU-minutes."]}}